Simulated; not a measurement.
{"formula": "La8RhIr3Au3", "space_group": "R-3m", "property": "Bader charges", "method": {"name": "r²SCAN, with Bader's analysis of the density", "program": "our DFT code", "known_error": "In our tests on over 100 crystals, our DFT code's and VASP's mean charges of an element differed by 0.01 e in the median, and by about 0.3 e at most, in perchlorates, where our DFT code's match a calculation with all the electrons."}, "notes": ["Sites are numbered by element in the order of the structure's list, and are given only where an element's atoms differ by 0.05 e or more.", "A Bader charge is not an oxidation state: in a salt it's usually smaller, and in an alloy it also counts how the atoms share the space.", "Our own script averages the atoms' charges, and gives any maximum of the density on a bond between two like atoms of a non-metal or metalloid to those atoms.", "Electrons between the atoms, as in an electride, count as an atom's unless the density has a maximum there.", "The values leave out spin–orbit coupling."], "structure": {"cell": {"a": 8.458, "c": 21.529}, "sites": [["La", "6c", 0, 0, 0.2607], ["La", "18h", 0.165, 0.835, 0.0719], ["Rh", "3a", 0, 0, 0], ["Ir", "9e", 0.5, 0, 0], ["Au", "9d", 0.5, 0, 0.5]], "relaxed_in": "r²SCAN", "starting_structure": "a calculated one from the Alexandria database"}, "values": {"mean_charges_e": {"La": 1.38, "Rh": -1.66, "Ir": -1.88, "Au": -1.26}, "charges_of_unlike_sites_e": {"La1": 1.48, "La2": 1.35}, "mean_basin_volumes_Å3": {"La": 25.7, "Rh": 29.4, "Ir": 33.4, "Au": 36.5}}, "ground_state": {"method": "r²SCAN", "program": "our DFT code", "energy_above_hull_meV_per_atom": 34, "magnetic_order": "none"}, "run_times": {"this_property": ["Our DFT code, r²SCAN single point with Bader charges (15 atoms, 6×6×6 k-mesh): 18 s on 16 vCPUs (AMD EPYC)."]}}